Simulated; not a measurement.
{"material": "YPt₂ on InGaAs₂(110)", "family": "metallic compounds on III–V and II–VI semiconductors", "design": {"semiconductor": "InGaAs2", "face": "(110)", "contact": "YPt2"}, "name": "YPt₂ on InGaAs₂(110)", "semiconductor": "InGaAs2", "semiconductor_face": "(110)", "contact": "YPt2", "contact_structure": "relaxed from COD 2310882", "contact_space_group": "Fd-3m", "spin": "none, so any magnetic order is left out", "terminating_element": null, "segregated_element": null, "method": "Periodic cells of alternating semiconductor and contact, each with two interfaces and its own orientation of the contact, which takes the strain. The learned potential PET-MAD chose each cell's endings and arrangement. Our DFT code then relaxed all but the semiconductor's middle in r²SCAN (with that build's own PAW datasets, at 570 eV). That build's own runs of the bulk crystals set its energies and levels against tables of the crystals' lattices, energies of formation and HSE06 band edges. Those tables and the comparison with measurements were made beforehand, with older builds of our DFT code. The potential searched the cell twice, on slabs with 6 and with 12 Å of the contact, and the first structure was kept unless the second was over 0.02 J/m² lower by that potential. A barrier joins r²SCAN's Fermi level to the bulk's HSE06 band edges through the electrostatic potential in that middle, with spin–orbit coupling in the valence edge. It and the interface energy are means of the cell's two interfaces. The interface energy is against the bulk semiconductor and the strained contact, whose strain energy is the learned potential's, at the chemical potentials given, which are in the middle of any range that is left free, and against the pure element for any added atoms. That with no reservoir has each cell at the potentials that favour it least, of those that the two crystals allow with the difference between the two mixed elements held as given. A relaxation has settled once its forces are under 0.12 eV/Å and the next step promises under 0.03 eV, or once they are under 0.35 eV/Å and two steps have gained under 0.03 eV.", "check_against_measurements": {"summary": "This method failed its comparison with measurements on such contacts. Against 47 published barriers of cleanly laid contacts on III–V crystals, nearly all pure metals and two on an antimony-covered face, it was 0.30 eV off (root mean square), and 0.19 eV too low on average. The difference between two contacts on one crystal was 0.22 eV off, which is worse than the 0.17 eV of predicting none, though the difference between two semiconductors under one metal did beat that. These compounds, the ordered alloys and interface energies are unchecked. So these values are this method's, and aren't known to be a real contact's.", "properties": {}}, "notes": ["arsenic's chemical potential is against its layers as r²SCAN relaxed them, which lie much further apart than in grey arsenic", "every interface is clean and at 0 K; the search lets the outer 3 to 4 Å of each crystal mix, which for a reactive metal can take up most or all of the contact, as that may be only 11 Å thick", "the search is short and can miss the lowest arrangement, and the barriers have no image lowering or band bending", "the k-mesh is shifted to leave out the zone's centre, so states at a band's very edge aren't sampled; a negative barrier means that the Fermi level lies in the band, and its size is rough", "VASP supplied the band edges' small steps from the k-mesh to the true extrema, and the spin–orbit shift", "the two mixed elements' chemical potentials differ as the energies of formation of InAs and GaAs do, or as nearly as the contact allows", "InGaAs₂ is an ordered crystal, which stands for the alloy with equal parts"], "caution": "Some of these results are doubtful; see the notes after them.", "electron_barrier_eV": -0.27, "hole_barrier_eV": 0.79, "hse06_band_gap_eV": 0.52, "interface_energy_J_per_m2": 0.26, "interface_energy_with_no_reservoir_J_per_m2": 1.04, "values_are": "means over the cells", "cells_without_a_result": 0, "barrier_standard_error_eV": 0.14, "barrier_standard_error_is": "from the 0.14 eV by which such a contact's cells usually scatter", "chemical_potentials_against_the_elements_eV": {"In": -0.36, "Ga": -0.49, "As": -0.36, "Y": -1.78, "Pt": -0.89}, "cells": [{"contact_face": "(110)", "contact_strains_percent": [-5.2, -5.9], "area_angstrom2": 73.8, "formula": "As40Ga18In17Pt34Y20", "electron_barrier_eV": -0.27, "hole_barrier_eV": 0.79, "interface_energy_J_per_m2": 0.26, "rough_electron_barriers_at_the_semiconductors_upper_and_lower_faces_from_the_field_in_its_middle_eV": [-0.38, -0.16], "k_mesh": [4, 4, 1], "largest_force_eV_per_angstrom": 0.1, "relaxation_settled": true, "thickest_mixed_layer_angstrom": 2.6, "contact_atoms": 54, "contact_atoms_over_3.6_angstrom_from_the_semiconductors": 28, "structure_from_the_learned_potential": {"lattice_angstrom": [[4.154, 5.92, 0.0], [-8.308, 5.92, 0.0], [0.738, -0.208, 39.309]], "species": ["Y", "Y", "Y", "Y", "Pt", "Pt", "Pt", "Pt", "Pt", "Pt", "Pt", "Pt", "Pt", "Y", "Y", "Y", "Pt", "Pt", "Pt", "As", "As", "In", "As", "In", "As", "Y", "As", "Ga", "As", "Ga", "Ga", "As", "As", "As", "As", "In", "In", "In", "Ga", "Ga", "Ga", "As", "As", "As", "As", "In", "As", "In", "As", "In", "Ga", "As", "Ga", "As", "Ga", "As", "As", "In", "As", "In", "As", "In", "Ga", "As", "Ga", "As", "Ga", "As", "As", "In", "As", "In", "As", "In", "Ga", "As", "Ga", "As", "Ga", "As", "As", "In", "In", "As", "As", "In", "Ga", "As", "As", "Ga", "Ga", "As", "Y", "As", "Y", "Pt", "Y", "As", "Y", "Pt", "Pt", "As", "Pt", "Pt", "Pt", "Y", "Pt", "Y", "Y", "Pt", "Y", "Pt", "Pt", "Pt", "Pt", "Pt", "Pt", "Y", "Y", "Y", "Y", "Pt", "Pt", "Pt", "Pt", "Pt", "Pt", "Pt", "Pt"], "cartesian_positions_angstrom": [[-2.761, 3.997, -18.509], [2.364, 6.87, -18.455], [-1.787, 9.829, -18.577], [-6.849, 7.049, -18.366], [-4.34, 8.451, -18.572], [-0.251, 5.415, -18.508], [1.914, 4.087, -18.386], [-2.277, 6.963, -18.283], [-4.098, 10.779, -17.201], [-4.451, 6.013, -17.135], [-0.022, 7.762, -17.119], [-0.379, 3.124, -17.057], [-5.889, 8.488, -16.125], [-1.578, 5.381, -15.726], [-3.185, 8.502, -15.609], [1.84, 5.229, -15.353], [-0.17, 1.05, -15.472], [-3.936, 3.938, -15.439], [-6.315, 5.409, -15.309], [-0.368, 7.642, -14.613], [-4.106, 6.064, -14.172], [-1.851, 2.534, -14.033], [-4.059, 10.673, -13.663], [-6.78, 8.294, -13.675], [-0.11, 4.499, -13.316], [-1.383, 9.899, -12.811], [2.085, 7.278, -11.564], [-3.978, 6.153, -11.461], [-1.936, 7.44, -11.49], [-4.161, 11.817, -11.393], [0.03, 5.906, -11.312], [-6.215, 7.265, -11.373], [-4.112, 4.572, -9.464], [-4.146, 10.462, -9.325], [-0.015, 4.552, -9.279], [-2.057, 2.922, -9.445], [-6.243, 8.907, -9.314], [-2.061, 8.877, -9.29], [-4.159, 5.908, -7.294], [-4.168, 11.847, -7.257], [0.019, 5.923, -7.238], [2.075, 7.308, -7.304], [-6.231, 7.27, -7.277], [-2.067, 7.268, -7.254], [-4.154, 4.557, -5.193], [-2.077, 8.88, -5.193], [-4.154, 10.478, -5.193], [-6.231, 8.88, -5.193], [0.0, 4.557, -5.193], [-2.077, 2.96, -5.193], [-4.154, 5.92, -3.116], [-2.077, 7.283, -3.116], [-8.308, 5.92, -3.116], [-6.231, 7.283, -3.116], [0.0, 5.92, -3.116], [2.077, 7.283, -3.116], [-4.154, 4.557, -1.038], [-2.077, 8.88, -1.038], [-4.154, 10.478, -1.038], [-6.231, 8.88, -1.038], [0.0, 4.557, -1.038], [-2.077, 2.96, -1.038], [-4.154, 5.92, 1.038], [-2.077, 7.283, 1.038], [-8.308, 5.92, 1.038], [-6.231, 7.283, 1.038], [-0.0, 5.92, 1.038], [2.077, 7.283, 1.038], [-4.154, 4.557, 3.116], [-2.077, 8.88, 3.116], [-4.154, 10.478, 3.116], [-6.231, 8.88, 3.116], [0.0, 4.557, 3.116], [-2.077, 2.96, 3.116], [-4.154, 5.92, 5.193], [-2.077, 7.283, 5.193], [-8.308, 5.92, 5.193], [-6.231, 7.283, 5.193], [-0.0, 5.92, 5.193], [2.077, 7.283, 5.193], [-4.046, 10.426, 7.166], [-6.18, 8.961, 7.175], [-2.127, 3.065, 7.159], [-4.255, 4.52, 7.348], [0.006, 4.628, 7.343], [-2.072, 8.676, 7.453], [-4.009, 11.913, 9.077], [2.136, 7.372, 9.252], [-6.09, 7.444, 9.31], [0.02, 5.992, 9.486], [-4.232, 5.653, 9.573], [-2.211, 7.23, 9.755], [0.093, 3.122, 10.133], [-3.468, 10.359, 10.929], [2.385, 6.022, 11.713], [-5.467, 5.172, 11.771], [-4.565, 7.95, 11.941], [-3.344, 3.75, 12.124], [-1.209, 5.922, 12.255], [-7.332, 7.063, 12.613], [-1.091, 2.858, 12.742], [1.269, 3.598, 12.874], [-3.753, 10.526, 13.458], [0.721, 7.626, 13.581], [-3.647, 5.759, 13.724], [-1.252, 9.488, 14.36], [0.552, 5.19, 14.678], [3.134, 6.653, 15.06], [-6.097, 6.799, 15.122], [-3.645, 8.168, 14.848], [-2.085, 3.877, 15.274], [-5.693, 9.671, 15.207], [-1.478, 6.746, 15.051], [-3.403, 10.417, 16.317], [0.649, 7.345, 16.497], [-3.566, 6.1, 16.574], [0.43, 3.216, 16.544], [-1.004, 5.255, 18.055], [-5.149, 8.184, 17.984], [-1.921, 8.352, 17.662], [2.186, 5.296, 17.928], [-7.718, 6.761, 17.713], [-3.56, 3.775, 17.893], [-5.635, 5.295, 18.036], [-1.505, 2.26, 18.104], [0.682, 2.948, 19.395], [-3.478, 6.011, 19.365], [-3.682, 10.449, 19.233], [0.458, 7.466, 19.383]]}, "structure_relaxed_in_r2scan": {"lattice_angstrom": [[4.154, 5.92, 0.0], [-8.308, 5.92, 0.0], [0.756, -0.217, 39.34]], "species": ["Y", "Y", "Y", "Y", "Pt", "Pt", "Pt", "Pt", "Pt", "Pt", "Pt", "Pt", "Pt", "Y", "Y", "Y", "Pt", "Pt", "Pt", "As", "As", "In", "As", "In", "As", "Y", "As", "Ga", "As", "Ga", "Ga", "As", "As", "As", "As", "In", "In", "In", "Ga", "Ga", "Ga", "As", "As", "As", "As", "In", "As", "In", "As", "In", "Ga", "As", "Ga", "As", "Ga", "As", "As", "In", "As", "In", "As", "In", "Ga", "As", "Ga", "As", "Ga", "As", "As", "In", "As", "In", "As", "In", "Ga", "As", "Ga", "As", "Ga", "As", "As", "In", "In", "As", "As", "In", "Ga", "As", "As", "Ga", "Ga", "As", "Y", "As", "Y", "Pt", "Y", "As", "Y", "Pt", "Pt", "As", "Pt", "Pt", "Pt", "Y", "Pt", "Y", "Y", "Pt", "Y", "Pt", "Pt", "Pt", "Pt", "Pt", "Pt", "Y", "Y", "Y", "Y", "Pt", "Pt", "Pt", "Pt", "Pt", "Pt", "Pt", "Pt"], "cartesian_positions_angstrom": [[-2.754, 4.017, -18.548], [2.334, 6.871, -18.461], [-1.781, 9.846, -18.63], [-6.846, 7.067, -18.363], [-4.332, 8.442, -18.536], [-0.244, 5.419, -18.466], [1.907, 4.075, -18.328], [-2.264, 6.957, -18.254], [-4.086, 10.806, -17.218], [-4.455, 5.999, -17.11], [-0.022, 7.859, -17.16], [-0.405, 3.108, -17.049], [-5.839, 8.474, -16.113], [-1.574, 5.372, -15.746], [-3.098, 8.521, -15.638], [1.836, 5.214, -15.324], [-0.213, 1.048, -15.496], [-3.936, 3.947, -15.378], [-6.352, 5.409, -15.296], [-0.333, 7.591, -14.65], [-4.107, 6.099, -14.181], [-1.861, 2.551, -14.049], [-4.081, 10.594, -13.633], [-6.783, 8.236, -13.69], [-0.099, 4.469, -13.292], [-1.396, 9.901, -12.804], [2.073, 7.289, -11.561], [-3.974, 6.178, -11.497], [-1.929, 7.458, -11.442], [-4.189, 11.788, -11.402], [0.013, 5.916, -11.32], [-6.243, 7.241, -11.361], [-4.118, 4.598, -9.458], [-4.16, 10.456, -9.31], [-0.02, 4.558, -9.276], [-2.075, 2.933, -9.451], [-6.261, 8.898, -9.324], [-2.053, 8.889, -9.275], [-4.15, 5.913, -7.304], [-4.172, 11.847, -7.266], [0.021, 5.924, -7.244], [2.074, 7.313, -7.299], [-6.231, 7.271, -7.271], [-2.062, 7.27, -7.235], [-4.154, 4.557, -5.193], [-2.077, 8.88, -5.193], [-4.154, 10.478, -5.193], [-6.231, 8.88, -5.193], [0.0, 4.557, -5.193], [-2.077, 2.96, -5.193], [-4.154, 5.92, -3.116], [-2.077, 7.283, -3.116], [-8.308, 5.92, -3.116], [-6.231, 7.283, -3.116], [0.0, 5.92, -3.116], [2.077, 7.283, -3.116], [-4.154, 4.557, -1.038], [-2.077, 8.88, -1.038], [-4.154, 10.478, -1.038], [-6.231, 8.88, -1.038], [0.0, 4.557, -1.038], [-2.077, 2.96, -1.038], [-4.154, 5.92, 1.038], [-2.077, 7.283, 1.038], [-8.308, 5.92, 1.038], [-6.231, 7.283, 1.038], [0.0, 5.92, 1.038], [2.077, 7.283, 1.038], [-4.154, 4.557, 3.116], [-2.077, 8.88, 3.116], [-4.154, 10.478, 3.116], [-6.231, 8.88, 3.116], [0.0, 4.557, 3.116], [-2.077, 2.96, 3.116], [-4.154, 5.92, 5.193], [-2.077, 7.283, 5.193], [-8.308, 5.92, 5.193], [-6.231, 7.283, 5.193], [0.0, 5.92, 5.193], [2.077, 7.283, 5.193], [-4.049, 10.429, 7.161], [-6.202, 8.981, 7.174], [-2.124, 3.066, 7.17], [-4.252, 4.541, 7.33], [-0.007, 4.641, 7.301], [-2.064, 8.682, 7.46], [-4.016, 11.925, 9.065], [2.143, 7.36, 9.236], [-6.124, 7.467, 9.273], [-0.001, 5.974, 9.453], [-4.275, 5.683, 9.574], [-2.211, 7.25, 9.731], [0.095, 3.108, 10.196], [-3.496, 10.385, 10.95], [2.367, 6.02, 11.705], [-5.473, 5.172, 11.768], [-4.581, 7.97, 11.919], [-3.327, 3.732, 12.122], [-1.217, 5.922, 12.235], [-7.325, 7.056, 12.618], [-1.092, 2.822, 12.778], [1.26, 3.619, 12.818], [-3.75, 10.534, 13.498], [0.715, 7.608, 13.574], [-3.636, 5.776, 13.689], [-1.262, 9.494, 14.314], [0.583, 5.157, 14.668], [3.125, 6.667, 15.046], [-6.082, 6.829, 15.101], [-3.65, 8.168, 14.828], [-2.117, 3.862, 15.278], [-5.654, 9.713, 15.381], [-1.473, 6.713, 15.024], [-3.304, 10.408, 16.32], [0.66, 7.336, 16.488], [-3.572, 6.076, 16.587], [0.39, 3.184, 16.529], [-0.989, 5.235, 18.017], [-5.119, 8.165, 18.002], [-1.889, 8.33, 17.623], [2.198, 5.27, 17.959], [-7.696, 6.74, 17.72], [-3.532, 3.762, 17.927], [-5.613, 5.282, 18.116], [-1.492, 2.226, 18.155], [0.726, 2.961, 19.399], [-3.431, 6.021, 19.408], [-3.688, 10.407, 19.266], [0.44, 7.404, 19.366]]}}], "notes_on_the_results": {"notes": ["in cell 1 the two interfaces together are rich in the semiconductor's anions, as the search could choose among a face's endings and add atoms; a real contact with fewer to draw on could have another barrier", "at electron barriers under 0.17 eV the Fermi level is inside r²SCAN's own conduction band, whose electrons may hold the barrier up", "in its cell the two crystals have mixed, so the interface isn't abrupt: the barrier there is that of the mixed layer found, and not of the contact's own crystal and face, and the interface energy includes the heat of that reaction, as far as this thin cell and short search let it go", "the search could add or remove atoms at the chemical potentials given, as if from a reservoir, and the interface energy includes what that gained; had the two crystals been their only source, with pure elements left over or the alloy's proportions shifted, the same cells would give 1.04 J/m², or less if those elements reacted in turn", "the calculated gap is 0.2 to 0.4 eV narrower than the measured one"]}, "run_times": ["structure search with the learned potential PET-MAD (129 atoms): 522 s on 16 vCPUs (Intel Xeon).", "structure search with the learned potential PET-MAD (129 atoms): 806 s on 16 vCPUs (Intel Xeon).", "r²SCAN relaxation of a contact's cell in our DFT code (129 atoms): 287 s on 32 vCPUs (Intel Xeon).", "r²SCAN single point of a contact's cell in our DFT code (129 atoms): 401 s on 32 vCPUs (Intel Xeon).", "r²SCAN single point of the bulk semiconductor in our DFT code (4 atoms): 14 s on 16 vCPUs (Intel Xeon).", "r²SCAN single points of the bulk references in our DFT code, 4 runs (1 to 6 atoms): 3 to 46 s each on 8 vCPUs (AMD EPYC, Intel Xeon).", "r²SCAN single points of the bulk references in our DFT code, 3 runs (1 to 4 atoms): 4 to 7 s each on 16 vCPUs (AMD EPYC)."]}